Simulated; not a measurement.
{"formula": "ScHfFe2", "space_group": "P4/mmm", "property": "altermagnetism and spin splitting", "method": {"name": "r²SCAN", "program": "dft", "known_error": "Its classing of a given order agreed with a second analysis for all 137 antiferromagnets in our tests, so it is as sure as the calculated order and structure."}, "notes": ["The values leave out spin–orbit coupling.", "The remaining notes are on the crystal's structure and ground state.", "r²SCAN puts the magnetic metals Cr, Fe and Co too low in energy beside many of their compounds, so one that has been made can seem unstable, most of all where that element is among its competing phases.", "r²SCAN can give a metal moments that are too large, or that the real one lacks, and can choose the wrong order."], "caution": "The crystal's structure or ground state is in some doubt; see the notes after the results.", "structure": {"cell": {"a": 3.227, "c": 6.271}, "sites": [["Sc", "1a", 0, 0, 0], ["Hf", "1b", 0, 0, 0.5], ["Fe", "2h", 0.5, 0.5, 0.2687]], "relaxed_in": "r²SCAN", "starting_structure": "a calculated one from the Alexandria database"}, "values": {"is_altermagnet": false, "largest_spin_moment_within_a_sphere_μB": 2.12}, "ground_state": {"method": "r²SCAN", "program": "dft", "energy_above_hull_meV_per_atom": 197, "magnetic_order": "antiferromagnetic"}, "notes_on_the_results": {"notes": ["In the calculated order, spins are parallel out to 2.90 Å, and opposed in half of the Fe–Fe pairs at 3.23 Å and in none at 3.37 Å. The real crystal's pattern can be another.", "It isn't an altermagnet, since a translation takes one spin's atoms to the other's, which makes the two spins' bands the same at every k-point. None of the orders that were searched is one.", "The remaining notes are on the crystal's structure and ground state.", "In its magnetic order, a distortion strains the crystal by up to 2.2%, which is averaged out in the structure that is given."]}}